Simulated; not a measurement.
{"formula": "C3H6N8O3", "space_group": "P2_1/c", "property": "orbital make-up of the electronic states", "method": {"name": "r²SCAN+rVV10, with Löwdin's projections of the states", "program": "our DFT code", "known_error": "In our tests on 61 crystals, our DFT code and VASP agreed within 0.05 eV on a centre and 1 point on a share nine times in ten, but another choice of orbitals often changes a share by 10 to 60% of itself, and typically moves a centre by 0.1 eV, or by 0.3 for an early metal's d and 0.7 for a metal's p."}, "notes": ["Our DFT code projects the states on free atoms' orbitals, made orthogonal by Löwdin's method, and our own script averages over energy, so counts and shares are approximate.", "A shell's centre is the mean energy of the middle 80% of its filled states, over all its element's atoms, and its marks are the means around their 10% and 90% points. Its count includes its share of the bonds, so a formally empty shell has one too.", "Energies are from the valence-band top, and states are counted down to −12 eV. A shell may have gaps between its marks, so its centre is a mean and needn't be a level. Weight in a distant band can pull a mark far out, and the centre too.", "The shares of the highest filled and the lowest empty state are means over any states that are degenerate with them. Those within 0.3 eV can differ, since a flatter band nearby can outweigh that state.", "The rest of the states lies in shells that aren't named, such as most elements' outer s, or in no orbital, as between the atoms.", "The remaining notes are on the crystal's structure and ground state.", "In a crystal of molecules, the gap in r²SCAN+rVV10 was typically 35 to 45% narrower than by G₀W₀ in our tests."], "caution": "Some of these results are doubtful; see the notes after them.", "values": {"filled_shells": {"C 2p": {"electrons_per_atom": 2.1, "centre_eV": -5.76, "lower_mark_eV": -9.9, "upper_mark_eV": -1.7}, "H 1s": {"electrons_per_atom": 0.4, "centre_eV": -7.91, "lower_mark_eV": -10.0, "upper_mark_eV": -4.0}, "O 2p": {"electrons_per_atom": 4.3, "centre_eV": -4.42, "lower_mark_eV": -8.9, "upper_mark_eV": -0.9}, "N 2p": {"electrons_per_atom": 3.2, "centre_eV": -5.17, "lower_mark_eV": -9.6, "upper_mark_eV": -1.2}}, "shares_within_0.3_eV_of_the_valence_band_top_percent": {"N 2p": 56, "O 2p": 30, "C 2p": 12, "the rest": 2}, "shares_within_0.3_eV_of_the_conduction_band_bottom_percent": {"N 2p": 60, "C 2p": 21, "O 2p": 16, "the rest": 3}, "shares_of_the_highest_filled_state_percent": {"N 2p": 59, "O 2p": 25, "C 2p": 14, "the rest": 2}, "shares_of_the_lowest_empty_state_percent": {"N 2p": 60, "C 2p": 19, "O 2p": 17, "the rest": 4}}, "structure": {"cell": {"a": 6.716, "b": 17.262, "c": 6.507, "beta": 110.39}, "sites": [["C", "4e", 0.0667, 0.1757, 0.3264], ["C", "4e", 0.0673, 0.0938, 0.294], ["C", "4e", 0.2438, 0.0486, 0.2834], ["H", "4e", 0.2988, 0.1239, 0.8324], ["H", "4e", 0.3199, 0.6117, 0.7296], ["H", "4e", 0.3823, 0.6711, 0.5504], ["H", "4e", 0.4676, 0.1301, 0.298], ["H", "4e", 0.4593, 0.5366, 0.229], ["H", "4e", 0.4937, 0.6864, 0.8272], ["O", "4e", 0.0304, 0.0239, 0.7634], ["O", "4e", 0.3055, 0.7032, 0.2869], ["O", "4e", 0.3986, 0.092, 0.785], ["N", "4e", 0.0408, 0.7046, 0.6836], ["N", "4e", 0.0963, 0.5483, 0.2359], ["N", "4e", 0.107, 0.7217, 0.2182], ["N", "4e", 0.1668, 0.2066, 0.8813], ["N", "4e", 0.1796, 0.5237, 0.748], ["N", "4e", 0.2386, 0.221, 0.3889], ["N", "4e", 0.4408, 0.0729, 0.3096], ["N", "4e", 0.4395, 0.6451, 0.706]], "relaxed_in": "r²SCAN+rVV10", "starting_structure": "a measured one from the Crystallography Open Database"}, "ground_state": {"method": "r²SCAN+rVV10", "program": "our DFT code", "energy_above_hull_meV_per_atom": 489, "magnetic_order": "none"}, "notes_on_the_results": {"notes": ["What a shell has below the lowest energy that is counted, as in the 2s bands of N, O and F, is left out, so its count can be short. That limit may run through a band here, so the marks and centres of H 1s may depend on it."]}, "run_times": {"this_property": ["Our DFT code, r²SCAN+rVV10 single point with density of states (80 atoms, 48 k-points, 324-point k-mesh for the density of states): 4.8 min on 16 vCPUs (Intel Xeon)."]}}